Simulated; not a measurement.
{"formula": "SiS2", "space_group": "P2_1/c", "property": "point defect", "of": {"defect": "S vacancy", "site": ["S", "4e", 0.2521, 0.1412, 0.4903]}, "method": {"name": "HSE06 supercell at one k-point, with the atoms held where r²SCAN+rVV10 left them after a search in PBEsol, and corrected for its size", "program": "VASP 6.6.1, with our DFT code for the band gap and the permittivities, and pydefect 0.10.1 for the correction", "known_error": "Seven anion vacancies' levels were 0.5 eV from measured ones on average."}, "notes": ["Charges from +2 to −2 were calculated, in a supercell of 48 atoms whose images lie 10.8 Å apart. There, at one mean-value k-point, away from Γ, VASP relaxed 15 defect structures with PBEsol, and then, with r²SCAN+rVV10, the best at each charge that the defect held. A relaxation stops, often at its first step in the second functional, once it is predicted to gain under 4 meV more in the first or 8 meV in the second, and that gain is counted. One that runs out of steps may have up to 50 meV left. The size correction (after Kumagai and Oba) uses a static permittivity of 4.1 to 6.7 by axis. Of two sites it is on the one that is lowest at a charge of +2, by 0.57 eV in PBEsol. Its other charges were started only there, and on another site its levels may differ.", "Only the nearest neighbours are listed, so longer bonds may be left out.", "The remaining notes are on the crystal's structure and ground state.", "The gap in r²SCAN+rVV10 is typically 20 to 30% too narrow, by our tests."], "caution": "Some of these results are doubtful; see the notes after them.", "values": {"host_band_gap_eV": 4.08, "stable_charges": [2, 0, -1], "transition_levels": [{"charges": "+2/0", "above_valence_band_eV": 0.84, "below_conduction_band_eV": 3.24}, {"charges": "0/-1", "above_valence_band_eV": 3.7, "below_conduction_band_eV": 0.38}]}, "structure": {"cell": {"a": 6.192, "b": 7.814, "c": 5.843, "beta": 103.78}, "sites": [["Si", "4e", 0.1223, 0.1352, 0.1171], ["S", "4e", 0.2286, 0.6065, 0.5115], ["S", "4e", 0.2521, 0.1412, 0.4903]], "relaxed_in": "r²SCAN+rVV10", "starting_structure": "a calculated one from the Materials Project"}, "ground_state": {"method": "r²SCAN+rVV10", "program": "our DFT code", "energy_above_hull_meV_per_atom": 0, "magnetic_order": "none"}, "notes_on_the_results": {"notes": ["VASP then ran HSE06 on five of the defect's structures and on the perfect cell, with the atoms held. Those are the states that were stable in r²SCAN or might become so, and the hybrid hasn't tested any other charge. The valence-band top is the perfect cell's highest level, moved by r²SCAN's step from its k-point to the true top, and the gap of 4.1 eV is HSE06's by our DFT code.", "As the Fermi level rises through the gap, the defect's charge goes from +2 to 0, then −1. (+2/0) lies 0.84 eV above the valence-band top and 3.24 eV below the conduction-band bottom. It takes more than one electron at once (negative U), and there the charge +1 lies 1.12 eV higher. (0/−1) lies 3.70 eV above the valence-band top and 0.38 eV below the conduction-band bottom.", "Counting from the valence-band top, the study from r²SCAN+rVV10's energies, in the same gap, has (+2/0) at 0.78 eV; (0/−1) at 3.57 eV.", "At a charge of +2, one Si atom nearby moves 1.6 Å away from the site, and then has 4 S at 2.10 to 2.35 Å, while one other Si atom moves 1.3 Å away from the site. At a charge of 0, its 2 nearest Si (at first 2.13 Å away) move about 0.2 Å inwards. At a charge of −1, with one unpaired electron and 78% of the atoms' spin on two Si and one S, its 2 nearest Si (at first 2.13 Å away) move by 0.1 to 0.4 Å inwards.", "HSE06 often makes so wide a gap too narrow, by a few tenths of an eV or, in the widest, by over 2 eV, so levels may lie further from one edge or both than is given, and one just inside the true gap may be missed."]}, "run_times": {"this_property": ["Our DFT code, r²SCAN single point, 2 runs (12 atoms): 7 s (36 k-points) and 8 s (150 k-points) on 4 vCPUs.", "Our DFT code, r²SCAN single point with band energies, 3 runs (12 atoms): from 8 s (36 k-points, bands at 20 k-points) to 20 s (36 k-points, bands at 109 k-points) on 4 vCPUs (Intel Xeon), summing to 38 s.", "Our DFT code, HSE06 single point with band energies (12 atoms, 20 k-points, bands at 5 k-points): 48 s on 16 vCPUs (AMD EPYC).", "Our DFT code, r²SCAN DFPT Γ-point phonons, permittivity and Born charges with their ground state (12 atoms, 36 k-points, further k-points of its own for the field's response): 50 s on 4 vCPUs (Intel Xeon 6975P-C).", "pydefect, finite-size charge corrections, 19 runs: 2 to 3 s each on 4 vCPUs, summing to 46 s.", "Its runs, timed or not, include those on the perfect crystal, and the semilocal search for the defect's structures."]}}